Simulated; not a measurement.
{"formula": "Tl3IrF6", "space_group": "Immm", "property": "spin–orbit splittings at the band edges", "method": {"name": "r²SCAN with spin–orbit coupling", "program": "dft", "known_error": "In our tests on 11 semiconductors with no atom heavier than tellurium, r²SCAN's split-off energies were typically 5% under the measured ones (in Carrier and Wei, arXiv:cond-mat/0403409), while its gaps are usually too narrow, and its spin splittings have had only one test against measurement (Sakano et al., arXiv:1205.3005)."}, "notes": ["The bands, and so the gap, were made self-consistent with spin–orbit coupling, with no atom moved.", "The crystal has an inversion, which with time reversal keeps every level twofold, so no band's spins are split.", "Coordinates of k are in the reciprocal axes of the conventional cell.", "The remaining notes are on the crystal's structure and ground state.", "In our tests on compounds of Rh, Ir, Pd, Pt or Au with oxygen or a halogen, the gap in r²SCAN was typically 30 to 50% narrower than HSE06's, which may itself be too wide.", "With spin–orbit coupling a gap in r²SCAN is usually too narrow, so it needn't be nearer the real one than the gap without."], "values": {"r²SCAN_gap_without_the_coupling_eV": 2.08, "r²SCAN_gap_with_the_coupling_eV": 1.54, "valence_top_at": "zone-boundary point k = (0.5, 0.5, 0)", "conduction_bottom_at": "near k = (0.69, 0.19, 0)", "valence_spin_splitting_meV": 0, "valence_spin_splitting_coefficient_α_eV_Å": 0, "conduction_spin_splitting_meV": 0, "conduction_spin_splitting_coefficient_α_eV_Å": 0}, "structure": {"cell": {"a": 5.967, "b": 7.095, "c": 9.29}, "sites": [["Tl", "2a", 0, 0, 0], ["Tl", "4j", 0.5, 0, 0.2895], ["Ir", "2c", 0.5, 0.5, 0], ["F", "4i", 0, 0, 0.2834], ["F", "8n", 0.246, 0.3131, 0]], "relaxed_in": "r²SCAN", "starting_structure": "a calculated one, made by putting other elements into a structure from the Materials Project or the Crystallography Open Database and relaxing it with the learned potential PET-OMat"}, "ground_state": {"method": "r²SCAN", "program": "dft", "energy_above_hull_meV_per_atom": 39, "magnetic_order": "none"}, "notes_on_the_results": {"notes": ["Without the coupling, neither edge is a threefold level that lies clear of the other bands, so no split-off energy is given."]}, "run_times": {"this_property": ["r²SCAN+SOC single point with band energies (10 atoms, 48 k-points, with a search for the band edges over many further k-points): 5 s on 16 vCPUs (AMD EPYC)."]}}